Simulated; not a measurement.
{"formula": "Hg3OsF6", "space_group": "C2/m", "property": "electric field gradients and quadrupole couplings", "method": {"name": "r²SCAN+rVV10", "program": "dft", "known_error": "These runs use the DFT code's usual PAW data, as the ground state did."}, "notes": ["The gradients are for atoms at rest. Vzz is the tensor's principal value of largest size. A coupling is the size of eQVzz/h, for the isotope's tabulated quadrupole moment Q (Stone, IAEA, INDC(NDS)-0833, 2021). A site's number counts its element's sites in the structure's order.", "Spin–orbit coupling is left out, which can move the gradients at and beside Hg and Os. In our tests it moved some heavy elements' by next to nothing, and Bi's in Bi₂Se₃ by over half.", "The gradients are those of the magnetic state, whose order, uneven filling of the orbitals or slight distortion can give a site a gradient or an asymmetry that the structure's symmetry forbids. Where it makes a site's atoms differ, the largest is given. An NQR line leaves out the hyperfine field of that order, which would split it.", "The gradient at Os depends on how its open d shell is filled, which spin–orbit coupling, left out here, can change. In our tests on four salts of Fe with nearly degenerate d orbitals, the splittings were mostly 1.6 to 3 times too large.", "The remaining notes are on the crystal's structure and ground state.", "Without a U, r²SCAN+rVV10 can turn an insulating oxide or halide with moments into a metal.", "The magnetic orders were compared without spin–orbit coupling, which is strong on Os, and can change which is lowest.", "r²SCAN+rVV10 can give a metal moments that are too large, or that the real one lacks, and can choose the wrong order."], "caution": "Some of these results are doubtful; see the notes after them.", "structure": {"cell": {"a": 5.072, "b": 8.645, "c": 7.373, "beta": 93.36}, "sites": [["Hg", "2a", 0, 0, 0], ["Hg", "4g", 0, 0.3333, 0], ["Os", "2c", 0, 0, 0.5], ["F", "4i", 0.2887, 0, 0.3488], ["F", "8j", 0.1617, 0.1524, 0.6533]], "relaxed_in": "r²SCAN+rVV10", "starting_structure": "a calculated one from the Alexandria database"}, "values": {"sites": {"Hg1": {"Vzz_1e21_V_per_m2": 33.5, "asymmetry": 0.1, "Vzz_axis": "along c", "isotope": "201Hg", "quadrupole_coupling_size_MHz": 313, "highest_NQR_line_MHz": 157}, "Hg2": {"Vzz_1e21_V_per_m2": 36.2, "asymmetry": 0.1, "Vzz_axis": "along c", "isotope": "201Hg", "quadrupole_coupling_size_MHz": 339, "highest_NQR_line_MHz": 170}, "Os": {"Vzz_1e21_V_per_m2": -3.11, "asymmetry": 0.08, "isotope": "189Os", "quadrupole_coupling_size_MHz": 64.7, "highest_NQR_line_MHz": 32.4}, "F1": {"Vzz_1e21_V_per_m2": 13.6, "asymmetry": 0.1}, "F2": {"Vzz_1e21_V_per_m2": 13.7, "asymmetry": 0.06}}}, "ground_state": {"method": "r²SCAN+rVV10", "program": "dft", "energy_above_hull_meV_per_atom": 26, "magnetic_order": "antiferromagnetic", "kind_of_order_is_decided_in_this_method": false}, "notes_on_the_results": {"notes": ["At Hg1, a coarser mesh of k-points changes the gradient by 5%.", "At Os, F1 and F2, a coarser mesh of k-points may change the gradient by up to a quarter, or by 0.04 × 10²¹ V/m² where it is small.", "We haven't compared a gradient at Hg1, Hg2 and Os with measurement, so the known error doesn't cover it.", "The remaining notes are on the crystal's structure and ground state.", "The crystal's relaxation began in space group P-31m with 10 atoms in the primitive cell, and didn't keep that symmetry.", "The magnetic order is undecided, since the lowest states are too close to rank with confidence."]}, "run_times": {"this_property": ["r²SCAN+rVV10 single point with electric field gradients (20 atoms, 672 k-points, spin-polarised): 2.0 min on 16 vCPUs (Intel Xeon).", "r²SCAN+rVV10 single point with electric field gradients on a coarser k-mesh as a check (20 atoms, 288 k-points, spin-polarised): 40 s on 16 vCPUs (Intel Xeon).", "Together these used 43 vCPU-minutes."]}}